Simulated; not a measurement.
{"formula": "NiSO4·H2O", "space_group": "C2/c", "property": "relaxed structure and ground state", "method": {"name": "r²SCAN+U (U = 2.4 eV on Ni)", "program": "dft", "in_general": "The crystal is relaxed with density functional theory in a plane-wave PAW code, using r²SCAN+U, with spin. That is r²SCAN, a meta-GGA functional, with Dudarev's U of 1.4 eV on Ti, 1 eV on V, 1 eV on Cr, 1.7 eV on Mn, 2.5 eV on Fe, 2.3 eV on Co, 2.4 eV on Ni, 2.7 eV on Mo and 3 eV on W. DFT starts from a learned potential's guess (PET-MAD or PET-OMat) where that lies near the starting structure, and from the starting structure too where the guess goes far. A few collinear magnetic orders are tried wherever a moment survives, and the relaxation keeps the starting symmetry unless such an order, or an order of the orbitals, lowers it. All this is at 0 K, for perfectly ordered crystals, without zero-point energy, spin–orbit coupling or long-range dispersion forces. Each U acts on the metal's d orbitals, made orthogonal to its neighbours' orbitals. Shinagawa et al. fitted the values to oxides' enthalpies and cathodes' voltages (2026, arXiv:2611.35542), and we refitted V's and Fe's to measured enthalpies, since theirs act on other orbitals and are too strong on these. With a U the d electrons can settle in several states. So where a magnetic ion's electrons have a choice of orbitals, or a magnet has little or no gap, the DFT code searches for the lowest state within the cell. Where its orbitals have less symmetry than the crystal, the atoms are free to follow. Bonding puts some charge into orbitals that are formally empty, most often under 0.4 of an electron for each orbital and spin, but up to about 0.75 in those that point at the anions around trivalent or tetravalent Mn or Ni. So a d shell's printed occupations add up to more than its ion's count, by about 0.3 for a divalent ion in an oxide, 1 for a trivalent one, 2 for a tetravalent one, and 2 to 4.5 where it is formally empty.", "caveats": ["The reference energies of O₂, F₂, Cl₂ and each metal with a U, and most values of U, were fitted to measured formation enthalpies, which may have included this crystal's."]}, "structure": {"cell": {"a": 6.762, "b": 7.693, "c": 7.409, "beta": 116.82}, "sites": [["Ni", "4c", 0.25, 0.25, 0], ["H", "8f", 0.0871, 0.0454, 0.7038], ["S", "4e", 0, 0.4107, 0.25], ["O", "4e", 0, 0.8793, 0.25], ["O", "8f", 0.0162, 0.302, 0.0943], ["O", "8f", 0.2009, 0.4767, 0.8425]], "relaxed_in": "r²SCAN+U (U = 2.4 eV on Ni)", "starting_structure": "a measured one from the Crystallography Open Database", "before_relaxation": {"space_group": "C2/c", "cell": {"a": 6.804, "b": 7.618, "c": 7.399, "beta": 117.01}, "sites": [["Ni", "4c", 0.25, 0.25, 0], ["H", "8f", 0.065, 0.055, 0.706], ["S", "4e", 0, 0.4076, 0.25], ["O", "4e", 0, 0.8806, 0.25], ["O", "8f", 0.0178, 0.2977, 0.0953], ["O", "8f", 0.1995, 0.4789, 0.8445]]}}, "values": {"volume_Å3_per_atom": 9.55, "density_g_per_cm3": 3.34, "formation_energy_eV_per_atom": -1.42, "band_gap_eV": 4.35, "least_direct_gap_eV": 4.35, "magnetic_order": "antiferromagnetic", "net_spin_moment_μB_per_formula_unit": 0.0, "largest_atomic_spin_moment_μB": 1.73}, "measured": ["Measured at 113 K: a = 6.804 Å, b = 7.618 Å, c = 7.399 Å and β = 117.01° (Talla et al., American Mineralogist 105, 1472, 2020; COD 9017870). The relaxed volume is 0.7% larger. In the measured cell, the relaxed fractional coordinates put every atom but H within 0.04 Å of its measured place, and every H within 0.18 Å. A measured place of H is often rough, above all where it was found with X-rays, which hardly see H and put it too near the atom that it is bonded to."], "notes_on_the_results": {"notes": ["Relaxed NiSO₄·H₂O: space group C2/c, 18 atoms in the primitive cell, 9.55 Å³ per atom, 3.34 g/cm³", "Neighbours: Ni has 6 O (4 at 2.04 and 2 at 2.11 Å) [NiO₆ octahedron, angles 86 to 94°]. H has 1 O at 0.99 Å, and faces 1 O at 1.70 Å (O–H···O 160°). S has 4 O (2 at 1.47 and 2 at 1.49 Å). O1 has 2 H at 0.99 Å (108° apart) and 2 Ni at 2.11 Å (Ni–O–Ni 124°). O2 has 1 S at 1.47 Å and 1 Ni at 2.04 Å (S–O–Ni 137°). O3 has 1 S at 1.49 Å and 1 Ni at 2.04 Å (S–O–Ni 130°). The shortest Ni–Ni distance is 3.72 Å.", "DFT ends in this structure both from the starting structure and from a learned potential's guess.", "Formation energy: −1.420 eV per atom, from Ni's fitted energy, H₂ molecules, orthorhombic S₈ (space group Fddd) and O₂'s fitted energy.", "Magnetism: antiferromagnetic, with no net moment. Spins are opposed in all of the Ni–Ni pairs at 3.72 Å and in all at 5.12 Å. The spins form alternating (100) layers, 3.0 Å apart. The moments within atomic spheres, whose radii are about 0.4 of each atom's shortest bond and so grow with it, are Ni ±1.73 μB.", "This is the lowest state found from ten collinear starts. On the structure relaxed from parallel spins, rougher runs with fewer k-points give the states these energies in meV per Ni, by the share of Ni–Ni pairs that are opposed: this order (all at 3.72 Å and all at 5.12 Å), −3.0; all at 3.72 Å and half at 5.12 Å, −2.4; half at 3.72 Å and all at 5.12 Å, −1.8; all at 3.72 Å and none at 5.12 Å, −1.5; parallel, 0. With the full k-points, and relaxed only where that promised a gain, this state lies 3.0 meV per Ni below parallel spins. Relaxing this order promised next to no gain, so its structure is the one to which the parallel start relaxed. The list leaves out further states, from −1.3 up.", "Occupations of the d shells' natural orbitals, out of 1 for each spin, with U = 2.4 eV on Ni: Ni, majority 1.00 × 4, 0.99 and minority 1.00 × 3, 0.12, 0.11.", "Band gap (r²SCAN+U): 4.35 eV, direct. That is in the zone of the magnetic cell, which is twice as large as the crystal's primitive cell and folds its bands."]}, "run_times": {"this_calculation": ["r²SCAN+U single point, 9 runs: from 5 s (18 atoms, 48 k-points, spin-polarised, light settings) to 16 s (36 atoms, 18 k-points, spin-polarised, light settings) on 4 vCPUs (AMD EPYC), summing to 86 s.", "r²SCAN+U single point, 9 runs (spin-polarised): from 6 s (36 atoms, 24 k-points, light settings) to 19 s (18 atoms, 240 k-points) on 16 vCPUs, summing to 1.8 min.", "r²SCAN+U relaxation, 2 runs (18 atoms, spin-polarised): 12 s (36 k-points, 9 steps) and 14 s (63 k-points, 7 steps) on 16 vCPUs (AMD EPYC).", "r²SCAN+U single point with band energies, 2 runs (36 atoms, 120 k-points, spin-polarised): 28 s (bands at 37 k-points) and 36 s (bands at 75 k-points) on 16 vCPUs (AMD EPYC).", "Together these used 59 vCPU-minutes."]}}